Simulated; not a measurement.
{"formula": "AgBS2", "space_group": "I-42d", "property": "band gap", "method": {"name": "HSE06, without phonons or spin–orbit coupling, but for the values that name the coupling", "program": "dft", "known_error": "In our tests on 80 compounds of Cu or Ag, HSE06 missed the measured gap by 0.35 eV on average, and was usually too narrow."}, "notes": ["HSE06's band edges were sought on its k-mesh, at points where the ground state's bands lie at or near their edges, and where its own levels pointed to a narrower gap. So a place that symmetry doesn't fix is usually taken from those bands, and is only rough.", "Coordinates of k are in the reciprocal axes of the conventional cell."], "structure": {"cell": {"a": 5.499, "c": 8.539}, "sites": [["Ag", "4a", 0, 0, 0], ["B", "4b", 0, 0, 0.5], ["S", "8d", 0.3397, 0.25, 0.125]], "relaxed_in": "r²SCAN", "starting_structure": "a calculated one from the Alexandria database"}, "values": {"band_gap_eV": 3.01, "gap_type": "indirect", "valence_top_at": "near k = (0.64, 0, 0)", "conduction_bottom_at": "Γ", "least_direct_gap_eV": 3.14, "least_direct_gap_at": "Γ", "band_gap_with_spin_orbit_eV": 2.99}, "ground_state": {"method": "r²SCAN", "program": "dft", "energy_above_hull_meV_per_atom": 44, "band_gap_eV": 2.35, "magnetic_order": "none"}, "notes_on_the_results": {"notes": ["The gap with spin–orbit coupling is HSE06's, less the 0.02 eV that the coupling takes from the gap in r²SCAN on this structure.", "The remaining notes are on the crystal's structure and ground state.", "The crystal lies 44 meV per atom above another structure of this formula, one built by analogy with a form of NaBS₂, in space group R3c."]}, "run_times": {"this_property": ["HSE06 single point with band energies (8 atoms, 75 k-points, bands at 3 k-points): 12 s on 16 vCPUs (AMD EPYC).", "r²SCAN+SOC single point with band energies (8 atoms, 75 k-points, with a search for the band edges over many further k-points): 14 s on 16 vCPUs (AMD EPYC).", "Together these used 6.9 vCPU-minutes.", "Of these, the runs added for a study of the band edges with spin–orbit coupling (methods run: r²SCAN+SOC) used 3.7 vCPU-minutes.", "A calculation may also rest on runs that weren't added for it."]}}